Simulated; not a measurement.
{"property": "capture of carriers at a defect's level", "host": "β-Si₃N₄", "formula": "Si3N4", "space_group": "P6_3/m", "defect": "an interstitial Ag", "symbol": "Ag_i", "level": "(0/-1)", "series": ["Capture at the levels of Ag_i in β-Si₃N₄", "Capture at the (0/-1) level of Ag_i in β-Si₃N₄, alone and with a neighbouring defect", "Capture at the (0/-1) level of interstitials in β-Si₃N₄", "Capture at the (0/-1) level of interstitial Ag, in several hosts"], "method": "Every value is calculated by DFT, and not measured, in our plane-wave PAW DFT code. Each is under its method's name: the screened hybrid HSE06; DD-r²SCAN, which is r²SCAN with a share of 1/ε∞ = 0.248 of unscreened exact exchange; the middle-range hybrid HISS; or plain r²SCAN, whose gap is too narrow. The cell has 168 sites, on r²SCAN's lattice, with one mean-value k-point and smooth cutoffs centred on 480 eV (HSE06 and HISS) and 510 eV (DD-r²SCAN and r²SCAN). Each charge's start came from a search of many sites, shapes and spins in r²SCAN and HSE06. HSE06 relaxed those starts. To find two states that a downhill path joins, one charge's structure is then given the other charge and relaxed. Each method relaxed both states at those spins, and followed each along the line through the minima, with closed shells kept unpolarised. Lower electronic states were searched for at both minima's structures, and not at the other points. The points take a looser SCF tolerance than the default, which moved a test's energy by under 0.2 meV. Where the carrier leaves its orbital on the defect, the difference of the two curves is extended as a straight line. Levels have Kumagai and Oba's correction (Phys. Rev. B 89, 195205), and count from that method's own band edges. The ions beyond the cell are added, as a second vibration that a point charge displaces, to the relaxation energies, Huang–Rhys factors, light, barriers and cross-sections. Cross-sections follow Alkauskas, Yan and Van de Walle (Phys. Rev. B 90, 075202), on each method's anharmonic curves. All take HSE06's electron–phonon coupling with the bands within 26 meV of the edge, uncorrected for the cell's charge, and a point charge's Sommerfeld factor at HSE06's harmonic mean mass. That analysis is by our own code. There is no spin–orbit coupling, dispersion term, vibrational entropy or narrowing of the gap by vibrations.", "lab_check": {"result": "This kind missed most of the marks that were set before it was compared with measurements. Only its levels passed. The figures are HSE06's, mostly for Si, Ge and GaN, and no gate oxide or silicon nitride was checked.", "levels": "Passed in HSE06 and DD-r²SCAN, and missed in the other two. 55 of 57 were found, and missed by 0.13 eV on average (10% of the gap), and by up to 0.67. DD-r²SCAN's missed by 0.13, HISS's by 0.18 and r²SCAN's by 0.28. Differences within a host missed by 0.14 eV, which is 90% of their mean size, though those over 0.2 eV had the right sign in 93% of pairs. The only three in oxides (Ga₂O₃ and ZnO) were all about 0.4 eV too shallow (34 to 71% of their depth). HSE06's gaps of GaN and AlN are 8% too narrow, and the other hybrids' 5 to 16% too wide. Oxides' gaps may be further off.", "relaxation_energies": "Missed. 20 were too large by 0.17 eV on average (53% of the measured mean), as an offset and not a factor, and the other hybrids' were larger still. In GaN about 0.07 eV of that comes from how the measured ones are defined. Changes within a host were good to 28%, and those over 0.1 eV had the right sign in 96% of pairs. Ten phonon energies were 37% too low, largely as they leave out the ions beyond the cell.", "light": "Missed. All 16 energies were too low, by 0.45 eV on average (17%; DD-r²SCAN's missed by 12% and HISS's by 11%) and by up to 1.3 in ZnO, though changes over 0.2 eV within a host all had the right sign. Ten widths in GaN were within 11% on average, but their order was unreliable.", "cross_sections": "Missed badly. 30 of 44 got a value. The 16 that release under three times their relaxation energy were off by a median factor of 10, and by up to 10⁵. The other 14 were off by a median factor of about 6,000, and by up to 10¹⁰ or more, nearly all too low, as were all 7 at attractive centres.", "barriers": "Missed. The cross-sections' own had a value for only 11, which missed by 0.02 eV on average, or as much as their size. Of the 16 classical barriers on the curves, 8 were under 0.1 eV, and the rest were 0.12 to 2.3 eV. So a high barrier or a small cross-section here doesn't show that the real capture is slow."}, "known_error": "A random sample, of 69 levels of 25 defects, was repeated in HSE06 in a cell about twice as large, at one k-point. In gaps over 2 eV the levels moved by 0.3% of the gap on average, the relaxation energies by 1.5% of their mean and the barriers by 5% of theirs. In narrower gaps those were 1.3%, 7% and 27%, the last mostly in a few cases. Cross-sections typically moved under twofold, but at worst by over 10⁵ (in Ge). By the later, fuller set of those repeats, about one in nine distances between the minima, and one in seven Huang–Rhys factors, moved by 10% or more. Searching 26 crossings in all coordinates changed their barriers by about 20% of their mean, and lowered 5 by over 0.1 eV. In a small cell, VASP's HSE06 repeated 172 sums of the two relaxation energies to 0.3% of their mean in the wider gaps, and to 0.5% in the narrower. In one more it ended in another electronic state, and was 55% higher. A barrier that rests on an extended curve is rough. Searching 47 defects again, with three times the random moves, found a state that was over 0.1 eV lower at 5 of their 154 stable charges (3%), all in oxides.", "definitions": "Q is the mass-weighted distance along the straight line from the higher charge's minimum (x = 0) to the lower's (x = 1). A charge's relaxation energy is its energy at the other's structure above its own minimum. Its phonon energy is from the cell's curvature along Q about that minimum, and its Huang–Rhys factor counts the phonons in its relaxation. A barrier on the curves is the least classical energy at which the two states meet, with the carrier at its band's edge. Tunnelling or a crossing off the line can make a real activation energy far lower, and a repulsive centre's field adds to it. Marcus's is (released − λ)²/4λ, for the mean relaxation energy λ, where the two are within twofold. A capture is inverted if it releases more than the final charge's relaxation energy. Light's energies are vertical ones, between the level and that band's edge. They're given where they lie in the gap and both charges keep the carrier on the defect, and don't show that it glows. A width is at half height, for a Gaussian. It takes one vibration along the line for all those in the cell, and so is narrower than they would give wherever soft and stiff ones both take part. A cross-section is for direct capture by many phonons alone, into one final structure, and is the coefficient over √(3kT/m), with the density-of-states mass. It leaves out capture through excited or hydrogen-like states, other vibrations, Auger capture and light, so a real one can be far larger. The carrier is taken to be in its band, though many oxides trap holes by themselves. A host's atom between the sites, with an empty site beside it, has sometimes just swung aside by about 1 Å, with its bonds whole. A small v is a vacancy.", "band_gap_eV": {"HSE06": 5.77, "DD-r²SCAN": 6.95, "HISS": 6.62, "r²SCAN": 4.99}, "level_above_valence_band_eV": {"HSE06": 4.67, "DD-r²SCAN": 5.39, "HISS": 5.44, "r²SCAN": 3.97}, "distance_between_the_minima_u½Å": {"HSE06": 1.96, "DD-r²SCAN": 2.13, "HISS": 2.17, "r²SCAN": 1.63}, "longest_move_of_an_atom_Å": {"HSE06": 0.24, "DD-r²SCAN": 0.26, "HISS": 0.26, "r²SCAN": 0.19}, "part_of_each_relaxation_energy_from_ions_beyond_the_cell_eV": 0.21, "states": [{"charge": 0, "net_spin_μB": 1, "structure_in_HSE06": "One Ag lies between the sites, with 9 N at 2.53 to 2.86 Å and 3 Si at 2.71 Å. Only an atom's twelve nearest neighbours are counted, and others may be as near as the last.", "relaxation_energy_eV": {"HSE06": 1.05, "DD-r²SCAN": 1.1, "HISS": 1.17, "r²SCAN": 0.92}, "phonon_energy_meV": {"HSE06": 45, "DD-r²SCAN": 44, "HISS": 45, "r²SCAN": 48}, "Huang_Rhys_factor": {"HSE06": 20.0, "DD-r²SCAN": 22.0, "HISS": 23.0, "r²SCAN": 16.0}}, {"charge": -1, "net_spin_μB": 0, "structure_in_HSE06": "One Ag lies between the sites, with 9 N at 2.48 to 2.99 Å and 3 Si at 2.50 to 2.71 Å. Only an atom's twelve nearest neighbours are counted, and others may be as near as the last.", "relaxation_energy_eV": {"HSE06": 0.81, "DD-r²SCAN": 0.87, "HISS": 0.86, "r²SCAN": 0.79}, "phonon_energy_meV": {"HSE06": 42, "DD-r²SCAN": 43, "HISS": 42, "r²SCAN": 46}, "Huang_Rhys_factor": {"HSE06": 16.0, "DD-r²SCAN": 17.0, "HISS": 17.0, "r²SCAN": 14.0}}], "electron_capture": {"reaction": "Ag_i(0) + e⁻ → Ag_i(-1)", "centre": "neutral", "energy_released_eV": {"HSE06": 1.09, "DD-r²SCAN": 1.56, "HISS": 1.18, "r²SCAN": 1.02}, "barrier_on_the_curves_eV": {"HSE06": 0.04, "HISS": 0.06, "r²SCAN": 0.02}, "Marcus's_barrier_eV": {"HSE06": 0.01, "DD-r²SCAN": 0.08, "HISS": 0.01, "r²SCAN": 0.01}, "emitted_light_eV": {"HSE06": 0.28, "DD-r²SCAN": 0.69, "HISS": 0.32, "r²SCAN": 0.24}, "its_width_at_0_K_eV": {"DD-r²SCAN": 0.48}, "absorbed_light_that_frees_the_carrier_eV": {"HSE06": 2.14, "DD-r²SCAN": 2.66, "HISS": 2.35, "r²SCAN": 1.94}, "doubts_on_the_cross_section": "With the coupling at Ag_i(0) instead, HSE06 gives 4.9e-17 cm².", "direct_multiphonon_cross_section_at_300_K_cm²": {"HSE06": 1.4e-15, "DD-r²SCAN": 6.9e-17, "HISS": 1.2e-15, "r²SCAN": 1.2e-15}, "its_range_among_the_hybrids_in_decades": 1.3, "in_HSE06": {"coupling_eV_per_u½Å": 0.019, "coupling_taken_at": "Ag_i(-1)", "Sommerfeld_factor_at_300_K": 1.0, "coefficient_at_300_K_cm³_per_s": 1.9e-08, "cross_section_cm²": {"150 K": 1.8e-15, "450 K": 1.2e-15}, "its_activation_energy_near_300_K_eV": -0.01}}, "hole_capture": {"reaction": "Ag_i(-1) + h⁺ → Ag_i(0)", "centre": "attractive", "energy_released_eV": {"HSE06": 4.67, "DD-r²SCAN": 5.39, "HISS": 5.44, "r²SCAN": 3.97}, "barrier_on_the_curves_eV": {"HSE06": "over 2.5", "DD-r²SCAN": "over 2.5", "HISS": "over 2.5", "r²SCAN": "over 2.5"}, "Marcus's_barrier_eV": {"HSE06": "over 2.5", "DD-r²SCAN": "over 2.5", "HISS": "over 2.5", "r²SCAN": "over 2.5"}, "emitted_light_eV": {"HSE06": 3.62, "DD-r²SCAN": 4.29, "HISS": 4.27, "r²SCAN": 3.05}, "its_width_at_0_K_eV": {"HSE06": 0.6, "DD-r²SCAN": 0.61, "HISS": 0.62, "r²SCAN": 0.59}, "absorbed_light_that_frees_the_carrier_eV": {"HSE06": 5.49, "DD-r²SCAN": 6.26, "HISS": 6.3, "r²SCAN": 4.75}, "doubts_on_the_cross_section": "In HSE06 the capture releases over three times its relaxation energy, where one vibration gives far too little, and other routes usually take over. An attractive centre often captures much faster through its hydrogen-like states.", "direct_multiphonon_cross_section_at_300_K_cm²": {"HSE06": "under 1e-24", "DD-r²SCAN": "under 1e-24", "HISS": "under 1e-24", "r²SCAN": "under 1e-24"}, "in_HSE06": {"coupling_eV_per_u½Å": 0.029, "coupling_taken_at": "Ag_i(0)", "Sommerfeld_factor_at_300_K": 21.0}}, "agreement_between_methods": {"the_level_lies": {"in the gap's upper half": "HSE06, DD-r²SCAN, HISS and r²SCAN"}, "the_lower_barrier_on_the_curves_is": {"the electron's": "HSE06, DD-r²SCAN, HISS and r²SCAN"}, "the_electron's_capture_is": {"inverted": "HSE06, DD-r²SCAN, HISS and r²SCAN"}, "the_hole's_capture_is": {"inverted": "HSE06, DD-r²SCAN, HISS and r²SCAN"}, "range_of_λ_among_the_hybrids_as_percent_of_its_mean": 8}, "atoms_in_HSE06": {"orbital_that_takes_the_carrier": "By Löwdin's projections at x = 0.5 and one k-point, which can make like atoms differ, it has 53% on Ag1 (mostly s), 6% on Si1 (mostly p) and 6% on N1 (mostly p), and 3% on the half of the atoms that is furthest from the defect.", "bonds_and_near_distances_that_change_most_Å_from_0_to_-1": ["N1–Ag1 2.532 → 2.764", "Si1–Ag1 2.707 → 2.496", "Si1–N5 1.722 → 1.842", "N3–Ag1 2.532 → 2.643", "N2–Ag1 2.532 → 2.485", "Si1–N4 1.747 → 1.785"], "columns": "atom | place at x = 0, in Å from the defect's middle | move to x = 1, in Å | moments at x = 0 and 1, in μB | Bader charges likewise", "nearest_atoms": ["Ag1 | 0.00 0.00 0.00 | -0.02 0.01 -0.01 | 0.38 0.00 | 0.03 -0.43", "N1 | -1.44 -2.08 0.00 | -0.16 -0.18 0.00 | 0.05 0.00 | -2.37 -2.38", "N2 | -1.09 2.29 0.00 | 0.01 -0.02 0.00 | 0.05 0.00 | -2.37 -2.37", "N3 | 2.52 -0.20 0.00 | 0.09 -0.01 0.00 | 0.05 0.00 | -2.37 -2.38", "Si1 | 0.22 -2.70 0.00 | -0.03 0.22 0.00 | 0.03 0.00 | 3.16 2.93", "N4 | 1.06 -2.22 -1.46 | 0.08 -0.08 -0.05 | 0.03 0.00 | -2.39 -2.39", "N5 | 0.00 -4.41 0.00 | 0.01 0.10 0.00 | 0.00 0.00 | -2.39 -2.36"]}, "curves_in_HSE06": {"columns": "x | Q in u½Å | the cell's energy in eV above its own minimum, of Ag_i(0) | of Ag_i(-1). Brackets mark a point that the curve leaves out, as one charge's electrons are changing their state there or before it, and a dash one that wasn't obtained.", "points": ["-1.46 | -2.86 | 2.615 | (4.097)", "-1.10 | -2.16 | 1.418 | (2.806)", "-0.76 | -1.48 | 0.625 | 1.855", "-0.40 | -0.78 | 0.164 | 1.155", "0.00 | 0.00 | 0.000 | 0.608", "0.25 | 0.49 | 0.056 | 0.361", "0.50 | 0.98 | 0.215 | 0.173", "0.75 | 1.47 | 0.475 | 0.047", "1.00 | 1.96 | 0.845 | 0.000", "1.44 | 2.82 | 1.817 | 0.185", "1.78 | 3.48 | 2.873 | 0.630", "2.12 | 4.15 | 4.257 | 1.418", "2.48 | 4.85 | 5.986 | 2.608"]}, "host_crystal": {"primitive_cell_Å": ["0.0000 0.0000 -2.9061", "3.8027 -6.5865 0.0000", "-7.6055 0.0000 0.0000"], "supercell_matrix": [[0, 2, 1], [0, 1, -1], [-4, -1, 0]], "nearest_image_Å": 13.2, "means_over_directions_in_r²SCAN": {"optical_permittivity": 4.02, "static_permittivity": 7.75, "mean_longitudinal_optical_phonon_meV": 130}, "masses_of_one_band_and_valley_in_HSE06": {"electron": {"density_of_states": 0.71, "harmonic_mean": 0.47}, "hole": {"density_of_states": 1.0, "harmonic_mean": 0.96}}}, "run_times": ["HSE06 relaxation and search for lower electronic states in our DFT code, 3 runs (169 atoms): 17 to 24 s each on one H200.", "HSE06 in our DFT code: both charges' relaxations, the points of both curves, and the searches for lower electronic states (169 atoms): 130 s on one H200.", "HSE06 relaxation of the perfect supercell, and band edges in the primitive cell, in our DFT code (168 atoms): 27 s on one H200.", "HSE06 electron–phonon couplings with the band edges in our DFT code (169 atoms): 96 s on one H200.", "DD-r²SCAN in our DFT code: both charges' relaxations, the points of both curves, and the searches for lower electronic states (169 atoms): 156 s on one H200.", "DD-r²SCAN relaxation of the perfect supercell, and band edges in the primitive cell, in our DFT code (168 atoms): 17 s on one H200.", "HISS in our DFT code: both charges' relaxations, the points of both curves, and the searches for lower electronic states (169 atoms): 183 s on one H200.", "HISS relaxation of the perfect supercell, and band edges in the primitive cell, in our DFT code (168 atoms): 37 s on one H200.", "r²SCAN in our DFT code: both charges' relaxations, the points of both curves, and the searches for lower electronic states (169 atoms): 569 s on 32 vCPUs (AMD EPYC).", "r²SCAN relaxation of the perfect supercell, and band edges in the primitive cell, in our DFT code (168 atoms): 12 s on 32 vCPUs (AMD EPYC)."]}